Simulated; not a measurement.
{"formula": "Bi2Cu2O2TeSe", "space_group": "P4mm", "property": "Seebeck coefficient against doping and temperature", "of": {"carriers": "holes"}, "method": {"name": "Boltzmann equation at a constant relaxation time, on r²SCAN's bands with spin–orbit coupling", "program": "The DFT code and BoltzTraP2 26.3.1", "known_error": "In our tests on six undoped semimetals at 300 K, it had the wrong sign in four, and missed the measured coefficients by 9 to 177 μV/K. In later tests with the DFT code on ScAs and WSi₂, whose bands overlap by over 1 eV, it had the right signs, and missed their small coefficients by up to 7 μV/K. In our tests on 18 doped crystals with gaps under 1 eV in r²SCAN, it missed 76 measured coefficients by 24 μV/K in the median, and nine in ten by under 100. Our checks add no k-points between the lines that a note describes, so a value can occasionally be off by several times what they show, above all where many bands cross near an edge, as in a supercell."}, "notes": ["Each mass is that of one parabolic band with as many holes and the same conductivity or Seebeck coefficient. Those are of the holes alone, and count the undoped crystal's own among them.", "The values without an axis are for grains of all orientations side by side.", "While one sign of carrier conducts, the coefficient depends on how the relaxation time changes with energy, and not on its length. The second set of values has scattering in proportion to the density of states, which in doped crystals missed measurements by more, nearly always falling short, and sometimes had the wrong sign.", "Doping only moves the Fermi level in the static crystal's bands, which is crude at 10²¹ per cm³. Phonon drag and polarons are left out, and whether the crystal can be so doped or so heated isn't calculated.", "The remaining notes are on the crystal's structure and ground state.", "r²SCAN puts Cu's and Ag's filled d levels too high, so such a compound's gap is typically 0.6 to 1.1 eV too narrow, and can close.", "With spin–orbit coupling a gap in r²SCAN is usually too narrow, so it needn't be nearer the real one than the gap without."], "caution": "Some of these results are doubtful; see the notes after them.", "structure": {"cell": {"a": 3.973, "c": 9.343}, "sites": [["Bi", "1a", 0, 0, 0], ["Bi", "1b", 0.5, 0.5, 0.2642], ["Cu", "2c", 0.5, 0, 0.6536], ["O", "2c", 0.5, 0, 0.1286], ["Te", "1a", 0, 0, 0.4628], ["Se", "1b", 0.5, 0.5, 0.8128]], "relaxed_in": "r²SCAN", "starting_structure": "a calculated one from the Open Quantum Materials Database"}, "values": {"net_doping_per_cm3": [1e+18, 1e+19, 1e+20, 1e+21], "seebeck_coefficient_microvolt_per_K": {"300 K": [24, 67, 206, 72], "600 K": [13, 24, 114, 115], "900 K": [-15, -10, 38, 126]}, "seebeck_coefficient_with_scattering_by_density_of_states_microvolt_per_K": {"300 K": [null, null, null, 41], "600 K": [-76, -77, -83, 22], "900 K": [-60, -61, -68, -22]}, "seebeck_coefficient_by_axis_microvolt_per_K": {"a": {"300 K": [19, 62, 205, 71], "600 K": [13, 23, 111, 114], "900 K": [-4, 1, 46, 126]}, "c": {"300 K": [193, 220, 235, 83], "600 K": [9, 32, 167, 124], "900 K": [-160, -154, -78, 119]}}, "conductivity_over_relaxation_time_1e18_per_ohm_m_s": {"300 K": [2.7, 2.7, 5.5, 41], "600 K": [7.7, 7.6, 8.6, 36], "900 K": [14, 14, 14, 32]}, "conductivity_over_relaxation_time_by_axis_1e18_per_ohm_m_s": {"a": {"300 K": [3.9, 3.9, 7.8, 58], "600 K": [11, 11, 12, 50], "900 K": [19, 19, 19, 46]}, "c": {"300 K": [0.23, 0.26, 0.78, 6.8], "600 K": [0.82, 0.83, 1.1, 6.0], "900 K": [2.9, 2.8, 2.6, 5.4]}}, "undoped_seebeck_coefficient_microvolt_per_K": {"300 K": 19, "600 K": 11, "900 K": -15}, "undoped_seebeck_coefficient_with_scattering_by_density_of_states_microvolt_per_K": {"300 K": null, "600 K": -75, "900 K": -60}, "undoped_seebeck_coefficient_by_axis_microvolt_per_K": {"a": {"300 K": 14, "600 K": 12, "900 K": -5}, "c": {"300 K": 190, "600 K": 6, "900 K": -161}}, "undoped_conductivity_over_relaxation_time_1e18_per_ohm_m_s": {"300 K": 2.7, "600 K": 7.7, "900 K": 14}, "undoped_conductivity_over_relaxation_time_by_axis_1e18_per_ohm_m_s": {"a": {"300 K": 3.9, "600 K": 11, "900 K": 19}, "c": {"300 K": 0.22, "600 K": 0.82, "900 K": 2.9}}, "undoped_carriers_of_each_sign_per_cm3": {"300 K": 1.8e+19, "600 K": 6.1e+19, "900 K": 1.3e+20}, "fermi_level_below_the_valence_band_top_eV": {"300 K": [-0.06, -0.05, -0.01, 0.1], "600 K": [-0.1, -0.1, -0.06, 0.08], "900 K": [-0.14, -0.13, -0.1, 0.05]}, "conductivity_mass_in_electron_masses": {"300 K": [0.59, 0.59, 0.59, 0.69], "600 K": [0.69, 0.69, 0.7, 0.8], "900 K": [0.83, 0.83, 0.84, 0.94]}, "seebeck_mass_in_electron_masses": {"300 K": [3.4, 3.4, 3.3, 2.5], "600 K": [2.7, 2.7, 2.6, 2.3], "900 K": [2.3, 2.3, 2.2, 2.0]}, "highest_power_factor_over_relaxation_time_1e10_W_per_m_K2_s": {"300 K": 35, "600 K": 51, "900 K": 51}, "doping_at_that_power_factor_per_cm3": {"300 K": 3e+20, "600 K": 7e+20, "900 K": 1e+21}, "seebeck_coefficient_at_that_power_factor_microvolt_per_K": {"300 K": 156, "600 K": 137, "900 K": 126}, "gap_of_these_bands_eV": 0.0}, "ground_state": {"method": "r²SCAN", "program": "dft", "energy_above_hull_meV_per_atom": 24, "magnetic_order": "none"}, "notes_on_the_results": {"notes": ["The undoped crystal's own electrons and holes change the coefficient by 10 μV/K or more up to 10²⁰ per cm³ at 300 K, up to 10²⁰ at 600 K and up to 10²¹ at 900 K, and the second set's often at heavier doping and lower temperature too. Those values, of which some even have their sign reversed, hang on the gap, and on giving electrons and holes the same relaxation time. r²SCAN can close a real gap. HSE06 gives these bands a gap of 0.24 eV.", "The bands have next to no gap or overlap, against a gap of 0.18 eV without spin–orbit coupling. A narrow gap or an overlap can change much with the method, and these results with it.", "Within 0.3 eV of their top, the valence bands have maxima at a point near k = (0.36, 0, 0.5) (4 valleys, in one spin–orbit branch), at X (2 valleys, in one spin–orbit branch, 0.01 eV lower) and at Z (one valley, 0.02 eV lower). Here k is in the reciprocal axes of the conventional cell. Valleys with a barrier of under 15 meV between them count as one. Where the coupling parts the spins, a valley that is named for a point may lie beside it. Where two bands cross, the interpolation can make the crossing look like a valley.", "The sums count the calculated bands' states within 1.2 eV of the band edges, with BoltzTraP2's limit on the Fermi function's argument (fd._FD_XMAX) set to 60. For the second set, our script finds the mean squared velocity at each energy in bins of 0.005 meV, on up to eight randomly shifted k-meshes.", "BoltzTraP2 interpolated the bands from 1,666 k-points that symmetry leaves distinct, and misses further points near the edges by about 1 meV. The crystal's lattice planes lie up to 9.3 Å apart, so each k-point near a band edge was put on a line of 16 across the zone, at right angles to those planes. As a check, the sums were repeated with lines of half as many, and with a Fourier series that is smoother from one line to the next, and on a coarser mesh of the interpolated bands, each time with other random shifts. That changes the given tables of Seebeck coefficients and conductivities by 5% or less, with a coefficient's size taken as at least 86 μV/K and at most 500. Any that it changes by over 5%, or doesn't give, is null, as is an axis's coefficient wherever its conductivity is. So is any mass or power factor that rests on one, or itself changes by over 10%, or whose best doping isn't settled.", "The undoped values hang on the gap, and the coefficient above all on the assumption that electrons and holes have the same relaxation time. At 600 K the two sets disagree even in its sign, so the bands alone don't settle it.", "The highest power factor is sought among the dopings of 10¹⁷ to 10²¹ per cm³ that give the coefficient the carriers' own sign, and leave the Fermi level within 0.5 eV of the gap. At 900 K it is still rising at one of those limits."]}, "run_times": {"this_property": ["r²SCAN+SOC single point with band energies, 4 runs (8 atoms, 128 k-points): from 15 s (bands at 40 k-points) to 46 s (bands at 215 k-points) on 16 vCPUs (AMD EPYC), summing to 2.2 min.", "r²SCAN+SOC single point with band energies, 5 runs (8 atoms, 128 k-points): from 4.2 min (bands at 213 k-points) to 5.4 min (bands at 212 k-points) on 4 vCPUs (Intel Xeon), summing to 25 min.", "BoltzTraP2, band interpolation and Boltzmann transport, 4 runs (8 atoms, 12 bands): from 53 s to 1.8 min (both of those: 1,666 irreducible k-points) on 4 vCPUs (AMD EPYC), summing to 5.2 min.", "BoltzTraP2, band interpolation and search for valleys (8 atoms, 12 bands, 610 irreducible k-points): 25 s on 4 vCPUs (AMD EPYC).", "Together these used 2.6 vCPU-hours."]}}